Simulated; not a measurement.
{"material": "H-WSTe (S–W–Te from the bottom) on WSe₂, antiparallel", "series": ["One layer on WSe₂, antiparallel, on a common lattice: the upper layer changes", "H-WSTe (S–W–Te from the bottom) on one layer, antiparallel, on a common lattice: the lower layer changes"], "method": "Plane-wave PAW DFT in VASP, with static nuclei and a dipole correction, for a free-standing stack. It's relaxed in r²SCAN+rVV10 at 380 eV and 12×12 k-points, and again in each of rev-vdW-DF2, optB86b-vdW and LDA, on that method's own lattice. The layers are strained to one lattice, at which their tensions cancel, so there is no moiré. HSE06-D3(BJ) gives single points on the r²SCAN+rVV10 structures, at 350 eV and 9×9 k-points. The RPA is a single point on PBEsol's orbitals at the r²SCAN+rVV10 structures, at 350 eV and 6×6 k-points in a cell 21 Å high, extrapolated from a response of up to 150 eV, without its long-wave term. Levels are generalised Kohn–Sham ones, on the mesh and the lines of symmetry, or for HSE06 on its mesh and at the main method's edges and valleys. Spin–orbit coupling is left out unless it's named, and starts with spin were tried in r²SCAN+rVV10. Each layer's type of structure is assumed, and it may never have been made in that form. The whole upper layer is shifted along the cell's long diagonal, and at each shift only its mean place in the plane is held. Each stacking keeps its symmetry, which in the hollows is threefold. Barriers and stresses are read from a Fourier series through those energies and slopes. Real bilayers switch by moving their walls, so the barrier gives no coercive field. The FFT grids are set by hand, so that compared runs share them, and VASP warns wherever one is under its accurate size.", "definitions": "In the eclipsed stacking the facing anions lie over each other, and the hollow ones are a third and two thirds of the cell's long diagonal from it. A stacking's letters are its planes' sites from the bottom, with capitals for the anions and a space between layers. Two layers are parallel if the sites run the same way from the first plane of each to its second. The binding energy is against the layers alone on the same lattice, per area of one interface, and a spacing is between the facing planes of atoms. The potential's step is the electrostatic potential in the vacuum above less that below, and so is positive where the dipole points up. An electron's vacuum level is that much higher below than above. The polarisation is the dipole per area, which is ε₀ times the step. The moved electrons are those that cross the middle of a gap as the layers are put together.", "known_errors": ["Against measurements, r²SCAN+rVV10's mean absolute error, as a share of their mean, is 16% for the steps of BN's and four dichalcogenides' parallel stacks of 2 to 6 layers (chiefly Wang et al., arXiv:2108.07659, and Cao et al., arXiv:2407.20303; 14 values, mostly too low; 18% in changes between like cases, with 13 of 16 the right way; mark met); 2.8% for a BN bilayer's steps up to 1.7 GPa (arXiv:2609.30491; 5 values, mostly too high; 13% in changes between like cases, with 10 of 10 the right way; mark met); 6% for the splittings at K between the layers of WSe₂ (2 values; 36% in changes between like cases, with 1 of 1 the right way; mark met); 7% for bilayers' shear modes (10 values, mostly too low; 29% in changes between like cases, with 4 of 4 the right way; mark met); 6% for their breathing modes (7 values, mostly too low; 48% in changes between like cases, with 5 of 5 the right way; mark met); 51% for a shear wall's width in WS₂ (Weston et al., arXiv:1911.12664, who don't define it; 1 value, too high; mark missed); 0.3% for hexagonal layers' lattice constants, against their bulk crystals' (11 values, mostly too high; 2.2% in changes between like cases, with 53 of 53 the right way; mark met); 1.6% for the distances between layers' middles, against their bulk crystals' (13 values, mostly too high; 3.4% in changes between like cases, with 67 of 67 the right way; mark met). The marks are our own, and were set beforehand.", "Barriers and binding energies weren't checked against measurements. In an early sample of these bilayers, the bridge's energy differs from the RPA's by 6% (40 cases, and 30% at worst) in r²SCAN+rVV10, and by 77% (40 cases, mostly above, and 124% at worst) in HSE06-D3(BJ). Neither the RPA nor HSE06-D3(BJ) has its own spacings, on which that energy depends steeply.", "The LDA has no long-range dispersion. Its binding energies in an early sample of bilayers differ from r²SCAN+rVV10's by 34% (144 cases, mostly below, and 50% at worst).", "In an early sample, Quantum ESPRESSO differs from VASP by 7% (47 cases, mostly below, and at worst −9.9 against +1.9 mV) in the step, and 11% (56 cases, mostly below, and 18% at worst) in the bridge's energy. Each such percentage is the sum of the differences' sizes over the sum of the values'. A later case can differ by more than the sample's worst.", "A Janus layer's own step differs between the codes through Quantum ESPRESSO's potentials, which were made for PBE. In one MoSSe layer its step is 11% under VASP's with PseudoDojo's and 5% over with SG15's, while harder potentials move VASP's by under 2%.", "Band edges and gaps weren't checked against measurements. These methods' gaps, HSE06's included, are usually under a free layer's quasiparticle gap."], "layers_from_the_bottom": [{"layer": "WSe₂", "structure": "trigonal prismatic (H)", "r²SCAN+rVV10": {"own_lattice_constant_A": 3.303, "strain_percent": 0.68, "size_of_its_own_step_V": 0.0}}, {"layer": "H-WSTe (S–W–Te from the bottom)", "structure": "trigonal prismatic (H)", "r²SCAN+rVV10": {"own_lattice_constant_A": 3.35, "strain_percent": -0.72, "size_of_its_own_step_V": 1.475}}], "symmetry": "The two hollow stackings aren't related by symmetry, so they can differ in energy, and their dipoles needn't be opposite.", "lattice_constant_A": {"r²SCAN+rVV10": 3.326, "rev-vdW-DF2": 3.322, "optB86b-vdW": 3.32, "LDA": 3.276}, "binding_energy_in_the_lower_hollow_meV_per_A2": {"r²SCAN+rVV10": 21.84, "LDA": 13.17}, "stackings": {"first hollow": {"sites": "AbA BaB", "spacing_A": {"r²SCAN+rVV10": 3.18, "rev-vdW-DF2": 3.1, "optB86b-vdW": 3.108, "LDA": 2.991}, "potential's_step_mV": {"r²SCAN+rVV10": 1415.6, "rev-vdW-DF2": 1350.1, "optB86b-vdW": 1353.8, "LDA": 1314.9, "HSE06-D3(BJ)": 1479.4}, "upward_force_left_on_the_upper_layer_eV_per_A_per_cell": {"HSE06-D3(BJ)": -0.156}, "electrons_moved_up_1e12_per_cm2": {"r²SCAN+rVV10": [1.83]}, "shear_mode_of_rigid_layers_per_cm": {"r²SCAN+rVV10": 14.1, "rev-vdW-DF2": 14.5, "optB86b-vdW": 14.4, "LDA": 16.0}, "breathing_mode_of_rigid_layers_per_cm": {"r²SCAN+rVV10": 26.4, "rev-vdW-DF2": 27.2, "optB86b-vdW": 26.9, "LDA": 28.2}, "gap_eV": {"r²SCAN+rVV10": 0.742, "rev-vdW-DF2": 0.594, "rev-vdW-DF2 with spin–orbit coupling": 0.426, "optB86b-vdW": 0.609, "LDA": 0.528, "HSE06": 1.077}, "valence_and_conduction_edges_against_the_vacuum_above_eV": {"r²SCAN+rVV10": [-3.794, -3.052], "rev-vdW-DF2": [-3.863, -3.269], "rev-vdW-DF2 with spin–orbit coupling": [-3.771, -3.344], "optB86b-vdW": [-3.824, -3.215], "LDA": [-3.834, -3.306], "HSE06": [-3.929, -2.853]}, "their_places": {"r²SCAN+rVV10": ["Γ, with 62% and 38% on the layers from the bottom", "0.56 of the way from Γ to K, with 3% and 97% on the layers from the bottom"], "rev-vdW-DF2 with spin–orbit coupling": ["K, with 99% and 1% on the layers from the bottom", "0.56 of the way from Γ to K, with 4% and 96% on the layers from the bottom"], "HSE06": ["Γ, with 63% and 37% on the layers from the bottom", "0.56 of the way from Γ to K, with 2% and 98% on the layers from the bottom"]}}, "second hollow": {"sites": "AbA CbC", "energy_over_the_first_hollow_meV_per_cell": {"r²SCAN+rVV10": 13.08, "optB86b-vdW": 12.31, "LDA": 20.73, "HSE06-D3(BJ)": 13.17, "RPA@PBEsol": 12.41}, "spacing_A": {"r²SCAN+rVV10": 3.2, "rev-vdW-DF2": 3.105, "optB86b-vdW": 3.123, "LDA": 3.011}, "potential's_step_mV": {"r²SCAN+rVV10": 1386.8, "rev-vdW-DF2": 1313.3, "optB86b-vdW": 1319.3, "LDA": 1271.7, "HSE06-D3(BJ)": 1455.5}, "upward_force_left_on_the_upper_layer_eV_per_A_per_cell": {"HSE06-D3(BJ)": -0.149}, "electrons_moved_up_1e12_per_cm2": {"r²SCAN+rVV10": [2.76]}, "shear_mode_of_rigid_layers_per_cm": {"r²SCAN+rVV10": 12.0, "rev-vdW-DF2": 12.8, "optB86b-vdW": 12.5, "LDA": 13.0}, "breathing_mode_of_rigid_layers_per_cm": {"r²SCAN+rVV10": 23.5, "rev-vdW-DF2": 24.1, "optB86b-vdW": 23.7, "LDA": 22.8}, "gap_eV": {"r²SCAN+rVV10": 0.749, "rev-vdW-DF2": 0.591, "rev-vdW-DF2 with spin–orbit coupling": 0.45, "optB86b-vdW": 0.612, "LDA": 0.533, "HSE06": 1.081}, "valence_and_conduction_edges_against_the_vacuum_above_eV": {"r²SCAN+rVV10": [-3.799, -3.05], "rev-vdW-DF2": [-3.859, -3.268], "rev-vdW-DF2 with spin–orbit coupling": [-3.79, -3.339], "optB86b-vdW": [-3.826, -3.214], "LDA": [-3.838, -3.305], "HSE06": [-3.931, -2.851]}, "their_places": {"r²SCAN+rVV10": ["Γ, with 60% and 40% on the layers from the bottom", "0.56 of the way from Γ to K, with 3% and 97% on the layers from the bottom"], "rev-vdW-DF2 with spin–orbit coupling": ["K, with 99% and 1% on the layers from the bottom", "0.56 of the way from Γ to K, with 4% and 96% on the layers from the bottom"], "HSE06": ["Γ, with 62% and 38% on the layers from the bottom", "0.56 of the way from Γ to K, with 2% and 98% on the layers from the bottom"]}}, "bridge": {"sites": "midway between the hollows", "energy_over_the_first_hollow_meV_per_cell": {"r²SCAN+rVV10": 19.8, "LDA": 25.21, "HSE06-D3(BJ)": 31.08, "RPA@PBEsol": 17.6}, "spacing_A": {"r²SCAN+rVV10": 3.282, "LDA": 3.118}, "potential's_step_mV": {"r²SCAN+rVV10": 1403.9, "LDA": 1298.3, "HSE06-D3(BJ)": 1470.2}, "upward_force_left_on_the_upper_layer_eV_per_A_per_cell": {"HSE06-D3(BJ)": -0.144}}, "eclipsed": {"sites": "AbA AcA", "energy_over_the_first_hollow_meV_per_cell": {"r²SCAN+rVV10": 73.54, "optB86b-vdW": 72.48, "LDA": 70.83, "HSE06-D3(BJ)": 133.44}, "spacing_A": {"r²SCAN+rVV10": 3.747, "rev-vdW-DF2": 3.66, "optB86b-vdW": 3.669, "LDA": 3.654}, "potential's_step_mV": {"r²SCAN+rVV10": 1422.2, "rev-vdW-DF2": 1357.9, "optB86b-vdW": 1363.8, "LDA": 1328.8, "HSE06-D3(BJ)": 1487.4}, "upward_force_left_on_the_upper_layer_eV_per_A_per_cell": {"HSE06-D3(BJ)": -0.12}}}, "sliding_between_the_hollows": {"change_in_the_step_from_the_first_to_the_second_mV": {"r²SCAN+rVV10": -28.8, "rev-vdW-DF2": -36.8, "optB86b-vdW": -34.5, "LDA": -43.2, "HSE06-D3(BJ)": -23.9}, "half_the_change_in_polarisation_pC_per_m": {"r²SCAN+rVV10": 0.128, "rev-vdW-DF2": 0.163, "optB86b-vdW": 0.153, "LDA": 0.191, "HSE06-D3(BJ)": 0.106}, "methods_agree_on_that_change's_sign": "yes", "methods_agree_on_the_lower_hollow": "yes", "barrier_from_the_lower_hollow_meV_per_cell": {"r²SCAN+rVV10": 20.75, "LDA": 27.47}, "barrier_from_the_lower_hollow_meV_per_A2": {"r²SCAN+rVV10": 2.166, "LDA": 2.957}, "barrier_from_the_higher_hollow_meV_per_cell": {"r²SCAN+rVV10": 7.67, "LDA": 6.74}, "largest_shear_stress_out_of_the_lower_hollow_MPa": {"r²SCAN+rVV10": 484.0, "optB86b-vdW": 488.0, "LDA": 628.0}}, "r²SCAN+rVV10_along_the_long_diagonal": {"shift_from_the_eclipsed_stacking_A": [0.0, 0.96, 1.92, 2.4, 2.88, 3.36, 3.84, 4.8], "energy_meV_per_cell": [73.54, 46.25, 0.0, 9.46, 19.8, 18.61, 13.08, 49.35], "spacing_A": [3.747, 3.504, 3.18, 3.227, 3.282, 3.25, 3.2, 3.518], "potential's_step_mV": [1422.2, 1415.2, 1415.6, 1412.1, 1403.9, 1393.1, 1386.8, 1409.7]}, "second_code": {"method": "rev-vdW-DF2 in Quantum ESPRESSO, with PseudoDojo's norm-conserving potentials at 90 Ry, on VASP's structures", "bridge's_energy_over_the_first_hollow_meV_per_cell": {"Quantum ESPRESSO": 18.92}, "first_hollow's_step_mV": {"VASP": 1350.1, "Quantum ESPRESSO": 1319.6}}, "r²SCAN+rVV10_structure_in_the_first_hollow": {"cell_A": [[2.8802, -1.6629, 0.0], [2.8802, 1.6629, 0.0], [0.0, 0.0, 24.0]], "fractional_positions": {"Se": "0.0000 0.0000 0.2939; 0.0000 0.0000 0.4322", "W": "0.3333 0.3333 0.3631; 0.0000 0.0000 0.6267", "S": "0.3333 0.3333 0.5647", "Te": "0.3333 0.3333 0.7060"}}, "run_times": ["rev-vdW-DF2 single point in Quantum ESPRESSO, 3 runs (6 atoms): 327 to 468 s each on 16 vCPUs (AMD EPYC)."]}